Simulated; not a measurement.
{"formula": "YFeF5", "space_group": "C2/c", "property": "refractive index and optical absorption", "method": {"name": "r²SCAN+U by independent particles, moved to HSE06's gap, without excitons, local fields, phonons or spin–orbit coupling", "program": "dft", "known_error": "We have no test on magnets, and in our tests on 54 other crystals with direct gaps over 1.2 eV, it missed the refractive index measured below the gap by 3% on average."}, "notes": ["In a magnet one shift for all transitions is crude, and those within an ion's own shell, which colour many such crystals, are missing.", "The onsets share the error of HSE06's gap. In our tests on 44 magnetic insulators of 3d metals, HSE06 missed the measured gap, mostly an edge of absorption, by 0.7 eV on average, and was usually too wide.", "The remaining notes are on the crystal's structure and ground state.", "In our tests on five chlorides and bromides, the gap in r²SCAN with a U was up to 1.5 eV too narrow. We have tested no fluoride, whose gap may be several eV too narrow.", "r²SCAN+U can choose the wrong magnetic order, or give one to a crystal that really has none."], "values": {"refractive_index_at_long_wavelengths": 1.48, "electronic_permittivity": 2.18, "refractive_index_at_589_nm": 1.49, "refractive_index_at_589_nm_by_polarisation": {"along b": 1.48, "at 7° from c": 1.48, "nearly perpendicular to the bc plane": 1.49}, "birefringence_at_long_wavelengths": 0.011, "birefringence_at_589_nm": 0.012, "abbe_number": 73, "onset_of_direct_absorption_at_1_per_μm_eV": 6.15, "onset_above_band_gap_eV": 1.79, "onset_of_direct_absorption_at_10_per_μm_eV": 8.52, "direct_absorption_at_589_nm_per_μm": 0, "efficiency_of_an_ideal_solar_cell_0.5_μm_thick_by_direct_absorption_percent": 0.0}, "structure": {"cell": {"a": 9.003, "b": 6.804, "c": 7.532, "beta": 114.16}, "sites": [["Y", "4e", 0, 0.4492, 0.25], ["Fe", "4a", 0, 0, 0], ["F", "4e", 0, 0.1238, 0.25], ["F", "8f", 0.0094, 0.3179, 0.9645], ["F", "8f", 0.2394, 0.0263, 0.6256]], "relaxed_in": "r²SCAN+U (U = 2.5 eV on Fe)", "starting_structure": "a calculated one from the Alexandria database"}, "ground_state": {"method": "r²SCAN+U", "program": "dft", "energy_above_hull_meV_per_atom": 62, "magnetic_order": "antiferromagnetic"}, "notes_on_the_results": {"notes": ["Every transition is moved up by 0.71 eV, which makes the least direct gap 4.36 eV, as in HSE06. That is also its band gap, to within 0.02 eV.", "The transition across r²SCAN+U's least direct gap, at Γ, is forbidden or nearly so: its Kane energy 2|p|²/m is under 0.01 eV. No transition at that point up to 3.0 eV higher has a mean Kane energy of 1 eV.", "Direct absorption that is under 1 per μm, but can still matter in a thick piece, begins at the least direct gap of 4.36 eV.", "Some polarisation reaches 1 per μm at 6.05 eV, and each has done so by 6.26 eV. But they don't all reach it at once until 6.88 eV.", "Up to 11 eV, the mean ε₂, smoothed by 0.1 eV, has peaks of 0.17 at 6.9 eV, 1.5 at 9.4 eV and 2.9 at 10.5 eV."]}, "run_times": {"this_property": ["HSE06 single point with band energies (14 atoms, 30 k-points, bands at 5 k-points, spin-polarised): 45 s on 16 vCPUs (AMD EPYC).", "r²SCAN+U single point with independent-particle optics (14 atoms, 192 k-points, 127 bands, k·p interpolation between the k-points, spin-polarised): 1.7 min on 16 vCPUs (AMD EPYC).", "r²SCAN+U single point with independent-particle optics (14 atoms, 192 k-points, 1 k-point for the optics, 46 empty bands, spin-polarised): 70 s on 16 vCPUs (AMD EPYC).", "Together these used 58 vCPU-minutes."]}}